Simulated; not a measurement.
{"formula": "TaO(PO4)", "space_group": "Pnma", "property": "phonon spectrum", "method": {"name": "harmonic phonons by finite displacements in r²SCAN", "program": "Our DFT code for the forces and phonopy 4.13 for the dynamical matrices, with our own scripts for the force constants, their interpolation and the sums", "known_error": "In our tests of r²SCAN, 11 of 136 crystals with a measured structure had an imaginary mode, and in 7 crystals whose lowest mode was at 20i to 73i cm⁻¹, VASP's lay within 9 cm⁻¹ of it. Those tests had phonopy's usual interpolation, and not this one, which hasn't been tested against measurement. It's least sure for the softest sound waves, which it can make too stiff or too soft, above all in layers, chains or molecules."}, "notes": ["The force constants are from frozen waves at 8 distinct wavevectors, on a superlattice that is at least 10 Å across.", "The LO–TO splitting is from Born charges and ε∞ found by perturbation theory in our DFT code with r²SCAN.", "The optical frequencies at Γ are without the shift of the longitudinal modes.", "The zone's boundary is listed only where a wave doubles the cell.", "A negative frequency is an imaginary one.", "Wavevectors q are in the reciprocal axes of the conventional cell.", "The values leave out spin–orbit coupling.", "The remaining notes are on the crystal's structure and ground state.", "In a wide-gap oxide of Ti, V, Nb, Ta, Mo or W, the gap in r²SCAN is typically 0 to 15% below the measured edge of absorption, by our tests."], "caution": "Some of these results are doubtful; see the notes after them.", "values": {"has_imaginary_modes": true, "most_imaginary_frequency_cm-1": -52, "most_imaginary_at": "q = (1/2, 0, 1/2)", "highest_frequency_cm-1": 1254, "optical_frequencies_at_gamma_cm-1": [-47, -27, 58, 62, 72, 85, 112, 115, 119, 142, 158, 161, 172, 176, 184, 185, 191, 204, 207, 211, 214, 223, 226, 228, 242, 243, 249, 262, 270, 271, 274, 289, 295, 297, 300, 304, 325, 345, 356, 361, 362, 365, 382, 409, 418, 423, 424, 427, 430, 580, 580, 585, 585, 589, 590, 592, 596, 598, 606, 613, 616, 636, 639, 821, 841, 996, 996, 1009, 1022, 1028, 1043, 1046, 1046, 1048, 1104, 1108, 1112, 1138, 1186, 1209, 1240], "highest_longitudinal_frequency_at_gamma_cm-1": 1251, "frequencies_at_zone_boundary_cm-1": {"q = (1/2, 0, 1/2)": [-52, -52, 45, 45, 65, 65, 100, 100, 105, 105, 109, 109, 114, 114, 170, 170, 175, 175, 187, 187, 201, 201, 220, 220, 241, 241, 252, 252, 254, 254, 269, 269, 279, 279, 279, 279, 287, 287, 339, 339, 347, 347, 371, 371, 394, 394, 402, 402, 419, 419, 430, 430, 582, 582, 585, 585, 587, 587, 589, 589, 612, 612, 617, 617, 639, 639, 876, 876, 1003, 1003, 1014, 1014, 1044, 1044, 1048, 1048, 1106, 1106, 1109, 1109, 1162, 1162, 1253, 1253], "q = (0, 0, 1/2)": [-49, -49, 63, 63, 70, 70, 79, 79, 98, 98, 112, 112, 114, 114, 165, 165, 182, 182, 187, 187, 204, 204, 212, 212, 239, 239, 256, 256, 261, 261, 272, 272, 274, 274, 274, 274, 286, 286, 332, 332, 364, 364, 371, 371, 392, 392, 402, 402, 419, 419, 429, 429, 575, 575, 586, 586, 590, 590, 590, 590, 612, 612, 617, 617, 639, 639, 879, 879, 996, 996, 1017, 1017, 1044, 1044, 1048, 1048, 1108, 1108, 1111, 1111, 1160, 1160, 1253, 1253], "q = (1/2, 0, 0)": [-41, -41, 45, 45, 55, 55, 85, 85, 99, 99, 116, 116, 123, 123, 166, 166, 178, 178, 188, 188, 207, 207, 223, 223, 227, 227, 232, 232, 249, 249, 257, 257, 268, 268, 304, 304, 312, 312, 331, 331, 354, 354, 369, 369, 384, 384, 418, 418, 422, 422, 431, 431, 585, 585, 585, 585, 586, 586, 592, 592, 603, 603, 616, 616, 638, 638, 844, 844, 1001, 1001, 1026, 1026, 1044, 1044, 1048, 1048, 1105, 1105, 1124, 1124, 1181, 1181, 1241, 1241], "q = (0, 1/2, 1/2)": [57, 57, 71, 71, 77, 77, 93, 93, 132, 132, 148, 148, 165, 165, 177, 177, 207, 207, 214, 214, 217, 217, 222, 222, 230, 230, 233, 233, 261, 261, 267, 267, 286, 286, 289, 289, 319, 319, 327, 327, 329, 329, 340, 340, 394, 394, 394, 394, 415, 415, 418, 418, 578, 578, 584, 584, 589, 589, 601, 601, 610, 610, 617, 617, 768, 768, 776, 776, 996, 996, 1018, 1018, 1032, 1032, 1033, 1033, 1107, 1107, 1111, 1111, 1216, 1216, 1219, 1219], "q = (1/2, 1/2, 0)": [62, 62, 62, 62, 101, 101, 101, 101, 129, 129, 129, 129, 168, 168, 168, 168, 196, 196, 196, 196, 227, 227, 227, 227, 257, 257, 257, 257, 273, 273, 273, 273, 286, 286, 286, 286, 316, 316, 316, 316, 336, 336, 336, 336, 390, 390, 390, 390, 421, 421, 421, 421, 582, 582, 582, 582, 597, 597, 597, 597, 611, 611, 611, 611, 779, 779, 779, 779, 1007, 1007, 1007, 1007, 1032, 1032, 1032, 1032, 1111, 1111, 1111, 1111, 1221, 1221, 1221, 1221], "q = (0, 1/2, 0)": [69, 69, 76, 76, 90, 90, 104, 104, 121, 121, 146, 146, 158, 158, 167, 167, 185, 185, 214, 214, 215, 215, 237, 237, 249, 249, 266, 266, 271, 271, 271, 271, 282, 282, 296, 296, 300, 300, 326, 326, 329, 329, 337, 337, 380, 380, 405, 405, 411, 411, 427, 427, 580, 580, 584, 584, 594, 594, 602, 602, 607, 607, 613, 613, 768, 768, 793, 793, 995, 995, 1019, 1019, 1029, 1029, 1033, 1033, 1107, 1107, 1114, 1114, 1218, 1218, 1224, 1224], "q = (1/2, 1/2, 1/2)": [77, 77, 77, 77, 88, 88, 88, 88, 132, 132, 132, 132, 165, 165, 165, 165, 205, 205, 205, 205, 220, 220, 220, 220, 241, 241, 241, 241, 267, 267, 267, 267, 296, 296, 296, 296, 308, 308, 308, 308, 339, 339, 339, 339, 395, 395, 395, 395, 415, 415, 415, 415, 579, 579, 579, 579, 597, 597, 597, 597, 614, 614, 614, 614, 772, 772, 772, 772, 1007, 1007, 1007, 1007, 1033, 1033, 1033, 1033, 1109, 1109, 1109, 1109, 1218, 1218, 1218, 1218]}, "dispersion_cm-1": {"(ζ, 0, 0)": {"ζ = 0": [-47, -27, 0, 0, 0, 58, 62, 72, 85, 111, 115, 119, 142, 158, 161, 172, 176, 184, 185, 191, 204, 207, 211, 214, 226, 226, 228, 242, 243, 249, 262, 270, 274, 289, 295, 297, 300, 303, 325, 345, 355, 356, 361, 365, 382, 399, 409, 418, 423, 424, 430, 432, 580, 583, 585, 585, 589, 590, 592, 596, 598, 606, 613, 616, 636, 639, 841, 848, 996, 1009, 1022, 1028, 1043, 1046, 1046, 1048, 1104, 1109, 1112, 1138, 1172, 1186, 1240, 1242], "ζ = 1/4*": [-46, -32, 25, 28, 54, 55, 71, 76, 80, 111, 115, 121, 127, 153, 155, 172, 177, 182, 185, 191, 205, 207, 212, 220, 226, 227, 234, 238, 244, 249, 257, 266, 266, 284, 296, 305, 306, 307, 325, 344, 350, 355, 365, 371, 377, 394, 412, 420, 422, 423, 430, 432, 582, 584, 585, 585, 588, 590, 590, 595, 600, 606, 615, 616, 637, 639, 842, 847, 997, 1006, 1023, 1027, 1043, 1045, 1047, 1048, 1104, 1107, 1116, 1133, 1175, 1185, 1241, 1242], "ζ = 1/2": [-41, -41, 45, 45, 55, 55, 85, 85, 99, 99, 116, 116, 123, 123, 166, 166, 178, 178, 188, 188, 207, 207, 223, 223, 227, 227, 232, 232, 249, 249, 257, 257, 268, 268, 304, 304, 312, 312, 331, 331, 354, 354, 369, 369, 384, 384, 418, 418, 422, 422, 431, 431, 585, 585, 585, 585, 586, 586, 592, 592, 603, 603, 616, 616, 638, 638, 844, 844, 1001, 1001, 1026, 1026, 1044, 1044, 1048, 1048, 1105, 1105, 1124, 1124, 1181, 1181, 1241, 1241]}, "(0, ζ, 0)": {"ζ = 0": [-47, -27, 0, 0, 0, 58, 62, 72, 85, 111, 115, 119, 142, 158, 161, 172, 176, 184, 191, 204, 206, 211, 214, 223, 226, 228, 242, 243, 249, 262, 270, 271, 274, 289, 295, 297, 298, 304, 325, 327, 345, 356, 361, 362, 365, 382, 409, 418, 423, 424, 427, 430, 580, 580, 585, 585, 589, 590, 592, 596, 598, 606, 613, 616, 639, 771, 821, 841, 996, 996, 1009, 1022, 1028, 1046, 1046, 1048, 1104, 1109, 1112, 1138, 1186, 1207, 1209, 1240], "ζ = 1/4*": [45, 46, 55, 64, 89, 89, 105, 106, 111, 114, 114, 134, 139, 153, 157, 158, 195, 198, 206, 215, 216, 220, 225, 230, 231, 238, 239, 259, 262, 262, 263, 266, 279, 290, 290, 297, 300, 302, 306, 328, 341, 346, 349, 352, 371, 396, 406, 410, 414, 421, 423, 430, 570, 580, 582, 587, 593, 596, 598, 600, 605, 606, 612, 613, 690, 774, 816, 819, 995, 996, 1010, 1021, 1028, 1034, 1042, 1043, 1105, 1107, 1113, 1130, 1207, 1213, 1213, 1229], "ζ = 1/2": [69, 69, 76, 76, 90, 90, 104, 104, 121, 121, 146, 146, 158, 158, 167, 167, 185, 185, 214, 214, 215, 215, 237, 237, 249, 249, 266, 266, 271, 271, 271, 271, 282, 282, 296, 296, 300, 300, 326, 326, 329, 329, 337, 337, 380, 380, 405, 405, 411, 411, 427, 427, 580, 580, 584, 584, 594, 594, 602, 602, 607, 607, 613, 613, 768, 768, 793, 793, 995, 995, 1019, 1019, 1029, 1029, 1033, 1033, 1107, 1107, 1114, 1114, 1218, 1218, 1224, 1224]}, "(0, 0, ζ)": {"ζ = 0": [-47, -27, 0, 0, 0, 58, 62, 72, 85, 111, 115, 119, 142, 158, 161, 175, 176, 184, 185, 191, 204, 207, 211, 214, 223, 226, 242, 243, 249, 262, 270, 271, 272, 274, 295, 297, 300, 304, 325, 336, 354, 361, 362, 365, 382, 383, 409, 418, 423, 424, 427, 430, 580, 580, 585, 585, 589, 590, 593, 596, 601, 606, 613, 616, 636, 639, 821, 925, 996, 996, 1022, 1028, 1043, 1046, 1046, 1048, 1098, 1104, 1109, 1123, 1138, 1209, 1240, 1251], "ζ = 1/4*": [-44, -42, 19, 43, 47, 52, 80, 87, 108, 109, 112, 114, 120, 139, 148, 167, 177, 188, 192, 194, 198, 204, 213, 221, 235, 240, 241, 242, 259, 260, 268, 270, 271, 276, 284, 289, 292, 303, 312, 340, 361, 363, 366, 376, 378, 384, 412, 413, 415, 422, 428, 429, 575, 579, 585, 586, 588, 590, 590, 594, 605, 612, 615, 618, 637, 639, 842, 910, 994, 998, 1018, 1020, 1044, 1046, 1046, 1048, 1104, 1108, 1109, 1118, 1144, 1187, 1246, 1253], "ζ = 5/12*": [-50, -45, 44, 63, 63, 77, 80, 82, 94, 109, 112, 114, 114, 115, 149, 179, 180, 181, 186, 192, 200, 206, 207, 216, 238, 242, 251, 256, 256, 263, 269, 271, 272, 272, 279, 282, 286, 288, 324, 337, 363, 364, 369, 373, 388, 391, 403, 406, 418, 421, 429, 429, 574, 576, 585, 586, 588, 590, 590, 591, 610, 613, 616, 617, 638, 639, 867, 891, 995, 998, 1016, 1018, 1044, 1044, 1047, 1048, 1106, 1109, 1110, 1113, 1154, 1167, 1251, 1254], "ζ = 1/2": [-49, -49, 63, 63, 70, 70, 79, 79, 98, 98, 112, 112, 114, 114, 165, 165, 182, 182, 187, 187, 204, 204, 212, 212, 239, 239, 256, 256, 261, 261, 272, 272, 274, 274, 274, 274, 286, 286, 332, 332, 364, 364, 371, 371, 392, 392, 402, 402, 419, 419, 429, 429, 575, 575, 586, 586, 590, 590, 590, 590, 612, 612, 617, 617, 639, 639, 879, 879, 996, 996, 1017, 1017, 1044, 1044, 1048, 1048, 1108, 1108, 1111, 1111, 1160, 1160, 1253, 1253]}}, "density_of_states": {"bin_width_cm-1": 100, "percent_of_modes": [8, 13, 21, 12, 6, 9, 7, 2, 2, 1, 8, 6, 4], "percent_imaginary": 0.5}, "mean_frequency_cm-1": null, "zero_point_energy_meV_per_atom": null, "vibrational_entropy_J_per_K_mol_atoms": null, "isochoric_heat_capacity_J_per_K_mol_atoms": null}, "structure": {"cell": {"a": 11.329, "b": 5.366, "c": 6.721}, "sites": [["Ta", "4c", 0.0625, 0.25, 0.1684], ["P", "4c", 0.346, 0.25, 0.9724], ["O", "4a", 0, 0, 0], ["O", "4c", 0.215, 0.25, 0.0295], ["O", "4c", 0.4186, 0.25, 0.1647], ["O", "8d", 0.1278, 0.5155, 0.3533]], "relaxed_in": "r²SCAN", "starting_structure": "a calculated one from the Materials Project"}, "ground_state": {"method": "r²SCAN", "program": "our DFT code", "energy_above_hull_meV_per_atom": 0, "magnetic_order": "none"}, "notes_on_the_results": {"notes": ["For the interpolation, each force constant, apart from the dipoles' part, which is summed by Ewald's method, is shared among its pair's periodic images, with weights that fall as the seventh power of their distance, and the shares are then adjusted to meet Born and Huang's conditions of rotational invariance and zero stress. That leaves the modes at the superlattice's own wavevectors as they were calculated.", "There are imaginary modes at 4 of the 8 wavevectors that were calculated. The lowest calculated mode is 52i cm⁻¹ at q = (1/2, 0, 1/2). It has 98% of its kinetic energy on O. O moves furthest. So the crystal would distort at 0 K, unless zero-point motion prevents it. Heat can make such a structure stable, which harmonic phonons can't show.", "The sums over the modes don't count as values, since they need every mode to be real. With every imaginary mode, which is 0.5% of all, taken as a real one of the same size, the sums over the zone give a mean frequency of 477 cm⁻¹, a zero-point energy of 88.8 meV per atom, and at 298 K an entropy of 17.7 and a heat capacity of 16.6 J/(K·mol of atoms). The lowest gap in the spectrum runs from 432 to 569 cm⁻¹.", "The dispersion's lines are in the reciprocal axes of the conventional cell, and run from Γ up to the wave that doubles the primitive cell. A point with * is interpolated, which is least sure for the lowest branches, and can make a real mode imaginary, or an imaginary one real. At ζ = 0 the longitudinal modes have their shift for that direction.", "The remaining notes are on the crystal's structure and ground state.", "The crystal's relaxation began in space group P2_1/m with 28 atoms in the primitive cell, and ended within 0.03 Å of the higher symmetry of space group Pnma."]}, "run_times": {"this_property": ["Our DFT code, r²SCAN single point (28 atoms, 32 k-points): 22 s on 4 vCPUs (AMD EPYC).", "Our DFT code, r²SCAN single point, 114 runs: from 10 s (28 atoms, 32 k-points) to 44 s (56 atoms, 16 k-points) on 16 vCPUs (AMD EPYC), summing to 39 min.", "Our DFT code, r²SCAN DFPT permittivity and Born charges with their ground state (28 atoms, 24 k-points, 192-point k-mesh for the field's response in a reduced basis): 5.1 min on 16 vCPUs (AMD EPYC).", "phonopy, phonon spectrum and thermal properties from given force constants (28 atoms): 17 s on 4 vCPUs (Intel Xeon).", "phonopy, phonon spectrum and thermal properties from given force constants (28 atoms): 62 s on 1 vCPU (Intel Xeon).", "phonopy, phonon density of states from given force constants (28 atoms): 8 s on 1 vCPU (Intel Xeon).", "phonopy, phonon dispersion from given force constants (28 atoms): 1 s on 1 vCPU (Intel Xeon).", "Together these used 12 vCPU-hours."]}}